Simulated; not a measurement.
{"formula": "Na2Be4(B2O5)(BO3)2", "space_group": "P1", "property": "relaxed structure and ground state", "method": {"name": "B3LYP", "program": "dft", "in_general": "The crystal is relaxed with density functional theory in a plane-wave PAW code, using B3LYP, a hybrid functional that was fitted to molecules, with a fifth of exact exchange, with spin. DFT starts from a learned potential's guess (PET-MAD or PET-OMat) where that lies near the starting structure, and from the starting structure too where the guess goes far. A few collinear magnetic orders are tried wherever a moment survives, and the relaxation keeps the starting symmetry unless such an order lowers it. All this is at 0 K, for perfectly ordered crystals, without zero-point energy, spin–orbit coupling, a Hubbard U or long-range dispersion forces. Here r²SCAN relaxes each crystal first and searches its magnetic orders. B3LYP then relaxes it again on a coarser k-mesh, and its energy is corrected to the usual mesh by the change that r²SCAN shows between the two. In HSE06, where we tested it, that leaves an error of about 2 meV per atom in an insulator, and up to 20 in a metal. Where both functionals give a crystal no moments and a gap of over 0.15 eV, and r²SCAN shows that the coarser mesh displaces its structure, that is corrected in the same way."}, "values": {"volume_Å3_per_atom": 9.76, "density_g_per_cm3": 2.44, "formation_energy_eV_per_atom": -2.794, "band_gap_eV": 7.07, "least_direct_gap_eV": 7.07, "magnetic_order": "none"}, "structure": {"cell": {"a": 8.858, "b": 12.887, "c": 15.294, "alpha": 89.97, "beta": 89.97, "gamma": 69.84}, "sites": [["Na", "1a", 0, 0, 0], ["Na", "1a", -0.0078, 0.5105, 0.6573], ["Na", "1a", 0.0209, 0.44, 0.1999], ["Na", "1a", 0.0246, 0.9525, 0.5321], ["Na", "1a", 0.1127, 0.5398, 0.9016], ["Na", "1a", 0.1188, 0.9862, 0.7591], ["Na", "1a", 0.1209, 0.4711, 0.4336], ["Na", "1a", 0.1754, 0.9151, 0.2931], ["Na", "1a", 0.4749, 0.0301, 0.791], ["Na", "1a", 0.5174, 0.4904, 0.9368], ["Na", "1a", 0.5211, 0.9605, 0.2543], ["Na", "1a", 0.5244, 0.4213, 0.4039], ["Na", "1a", 0.6218, 0.012, 0.039], ["Na", "1a", 0.6221, 0.5084, 0.6947], ["Na", "1a", 0.6391, 0.9706, 0.5097], ["Na", "1a", 0.66, 0.4367, 0.155], ["Be", "1a", 0.0319, 0.7933, 0.8854], ["Be", "1a", 0.0326, 0.2682, 0.0581], ["Be", "1a", 0.0398, 0.2751, 0.5499], ["Be", "1a", 0.0556, 0.7482, 0.3903], ["Be", "1a", 0.0954, 0.1888, 0.8869], ["Be", "1a", 0.102, 0.6875, 0.0531], ["Be", "1a", 0.1042, 0.156, 0.3936], ["Be", "1a", 0.1093, 0.6632, 0.5587], ["Be", "1a", 0.2887, 0.2971, 0.8042], ["Be", "1a", 0.2992, 0.7804, 0.6346], ["Be", "1a", 0.3058, 0.2587, 0.3066], ["Be", "1a", 0.3114, 0.7738, 0.1424], ["Be", "1a", 0.3286, 0.1839, 0.6422], ["Be", "1a", 0.3307, 0.6997, 0.8063], ["Be", "1a", 0.3314, 0.1794, 0.1348], ["Be", "1a", 0.3516, 0.6578, 0.3012], ["Be", "1a", 0.5301, 0.2823, 0.0598], ["Be", "1a", 0.5365, 0.7895, 0.8933], ["Be", "1a", 0.5412, 0.2594, 0.5539], ["Be", "1a", 0.5462, 0.7589, 0.3871], ["Be", "1a", 0.5896, 0.1924, 0.8926], ["Be", "1a", 0.6041, 0.6724, 0.0499], ["Be", "1a", 0.6073, 0.6797, 0.5579], ["Be", "1a", 0.6137, 0.1536, 0.3861], ["Be", "1a", 0.7891, 0.2954, 0.8086], ["Be", "1a", 0.8042, 0.768, 0.144], ["Be", "1a", 0.8041, 0.7876, 0.636], ["Be", "1a", 0.8101, 0.2602, 0.304], ["Be", "1a", 0.8265, 0.698, 0.8033], ["Be", "1a", 0.8314, 0.1709, 0.1368], ["Be", "1a", 0.8327, 0.1906, 0.6446], ["Be", "1a", 0.8487, 0.661, 0.3095], ["B", "1a", 0.0595, 0.2404, 0.7221], ["B", "1a", 0.0694, 0.7282, 0.722], ["B", "1a", 0.0746, 0.2012, 0.2233], ["B", "1a", 0.0786, 0.7133, 0.222], ["B", "1a", 0.3017, 0.2474, 0.9723], ["B", "1a", 0.3047, 0.4845, 0.0909], ["B", "1a", 0.31, 0.7475, 0.9734], ["B", "1a", 0.3113, 0.9862, 0.9325], ["B", "1a", 0.3122, 0.4642, 0.2607], ["B", "1a", 0.3189, 0.9741, 0.1035], ["B", "1a", 0.3283, 0.9807, 0.6033], ["B", "1a", 0.3257, 0.2102, 0.4721], ["B", "1a", 0.3288, 0.7125, 0.4725], ["B", "1a", 0.3376, 0.9616, 0.4328], ["B", "1a", 0.3385, 0.4897, 0.7633], ["B", "1a", 0.3425, 0.4635, 0.5909], ["B", "1a", 0.5636, 0.7446, 0.7219], ["B", "1a", 0.5638, 0.232, 0.724], ["B", "1a", 0.5709, 0.211, 0.2218], ["B", "1a", 0.5849, 0.6988, 0.2208], ["B", "1a", 0.7985, -0.0068, 0.85], ["B", "1a", 0.8066, 0.2396, 0.973], ["B", "1a", 0.8144, 0.7407, 0.9728], ["B", "1a", 0.8126, 0.4752, 0.5145], ["B", "1a", 0.8159, 0.223, 0.4723], ["B", "1a", 0.8156, 0.9883, 0.6804], ["B", "1a", 0.8152, 0.4622, 0.347], ["B", "1a", 0.8221, 0.7243, 0.4717], ["B", "1a", 0.8318, 0.9686, 0.1802], ["B", "1a", 0.8366, 0.4908, 0.8441], ["B", "1a", 0.8396, 0.4729, 0.0133], ["B", "1a", 0.8594, 0.9557, 0.3508], ["O", "1a", 0.0018, 0.7145, 0.1444], ["O", "1a", 0.0056, 0.1872, 0.3004], ["O", "1a", 0.0091, 0.6982, 0.2992], ["O", "1a", 0.1888, 0.0263, 0.4069], ["O", "1a", 0.1979, 0.5338, 0.5627], ["O", "1a", 0.2066, 0.2535, 0.7216], ["O", "1a", 0.2086, 0.5604, 0.0354], ["O", "1a", 0.211, 0.749, 0.7212], ["O", "1a", 0.2063, 0.0609, 0.8788], ["O", "1a", 0.2158, 0.2236, 0.2223], ["O", "1a", 0.2198, 0.2605, 0.8951], ["O", "1a", 0.2262, 0.2418, 0.0495], ["O", "1a", 0.2245, 0.7295, 0.2243], ["O", "1a", 0.2283, 0.7579, 0.8954], ["O", "1a", 0.2297, 0.7558, 0.051], ["O", "1a", 0.2406, 0.7284, 0.5485], ["O", "1a", 0.2397, 0.2289, 0.5485], ["O", "1a", 0.2485, 0.4782, 0.176], ["O", "1a", 0.2438, 0.2164, 0.3949], ["O", "1a", 0.251, 0.9113, 0.6295], ["O", "1a", 0.2625, 0.4252, 0.7989], ["O", "1a", 0.2611, 0.9762, 0.0181], ["O", "1a", 0.2544, 0.7056, 0.3952], ["O", "1a", 0.2827, 0.3876, 0.313], ["O", "1a", 0.3022, 0.8986, 0.1607], ["O", "1a", 0.3541, 0.0559, 0.6574], ["O", "1a", 0.3733, 0.5683, 0.811], ["O", "1a", 0.3898, 0.0484, 0.1271], ["O", "1a", 0.389, 0.9718, 0.5178], ["O", "1a", 0.3923, 0.4736, 0.6767], ["O", "1a", 0.3939, 0.5287, 0.2901], ["O", "1a", 0.4419, 0.8884, 0.3776], ["O", "1a", 0.4428, 0.3866, 0.5378], ["O", "1a", 0.4526, 0.4129, 0.0669], ["O", "1a", 0.4623, 0.2349, 0.974], ["O", "1a", 0.4574, 0.9197, 0.9044], ["O", "1a", 0.4728, 0.7252, 0.9711], ["O", "1a", 0.4849, 0.7447, 0.799], ["O", "1a", 0.4879, 0.2241, 0.8013], ["O", "1a", 0.4857, 0.7069, 0.4733], ["O", "1a", 0.4897, 0.218, 0.1448], ["O", "1a", 0.4897, 0.1881, 0.4728], ["O", "1a", 0.4958, 0.2145, 0.6473], ["O", "1a", 0.4975, 0.7222, 0.6459], ["O", "1a", 0.5039, 0.1905, 0.2976], ["O", "1a", 0.5075, 0.6965, 0.1436], ["O", "1a", 0.51, 0.6957, 0.2988], ["O", "1a", 0.6911, 0.5429, 0.0357], ["O", "1a", 0.6938, 0.0636, 0.9063], ["O", "1a", 0.7042, 0.2549, 0.7236], ["O", "1a", 0.7086, 0.761, 0.721], ["O", "1a", 0.7174, 0.2253, 0.2217], ["O", "1a", 0.7189, 0.2591, 0.8975], ["O", "1a", 0.7201, 0.0259, 0.385], ["O", "1a", 0.722, 0.5535, 0.5705], ["O", "1a", 0.7296, 0.242, 0.0512], ["O", "1a", 0.7332, 0.7514, 0.5472], ["O", "1a", 0.7329, 0.2307, 0.3945], ["O", "1a", 0.7339, 0.7471, 0.8953], ["O", "1a", 0.7369, 0.2265, 0.5497], ["O", "1a", 0.7381, 0.7377, 0.05], ["O", "1a", 0.7358, 0.706, 0.2217], ["O", "1a", 0.7473, -0.0053, 0.7635], ["O", "1a", 0.7433, 0.7279, 0.3942], ["O", "1a", 0.7504, 0.8997, 0.159], ["O", "1a", 0.7518, 0.4662, 0.4314], ["O", "1a", 0.7569, 0.4251, 0.814], ["O", "1a", 0.7913, 0.3882, 0.2901], ["O", "1a", 0.8043, 0.9104, 0.6239], ["O", "1a", 0.8467, 0.0447, 0.1221], ["O", "1a", 0.8648, 0.5678, 0.7921], ["O", "1a", 0.892, 0.0594, 0.6575], ["O", "1a", 0.8989, 0.4791, 0.9294], ["O", "1a", 0.8972, 0.5301, 0.3241], ["O", "1a", 0.8992, 0.9635, 0.2629], ["O", "1a", 0.9289, 0.3959, 0.0709], ["O", "1a", 0.9465, 0.9236, 0.8749], ["O", "1a", 0.9621, 0.406, 0.537], ["O", "1a", 0.9717, 0.737, 0.9713], ["O", "1a", 0.9702, 0.2158, 0.9722], ["O", "1a", 0.9753, 0.2107, 0.4726], ["O", "1a", 0.9715, 0.879, 0.3998], ["O", "1a", 0.9831, 0.2376, 0.6448], ["O", "1a", 0.9868, 0.2288, 0.7991], ["O", "1a", 0.9872, 0.6927, 0.4727], ["O", "1a", 0.9939, 0.7274, 0.8001], ["O", "1a", 0.9999, 0.7077, 0.6468], ["O", "1a", 0.9989, 0.1995, 0.1452]], "relaxed_in": "B3LYP", "starting_structure": "a measured one from the Crystallography Open Database", "before_relaxation": {"space_group": "P1", "cell": {"a": 8.844, "b": 12.735, "c": 15.25, "alpha": 89.93, "beta": 89.99, "gamma": 69.72}, "sites": [["Na", "1a", 0, 0, 0], ["Na", "1a", 0.0025, 0.5098, 0.6592], ["Na", "1a", 0.0174, 0.4469, 0.1992], ["Na", "1a", 0.0224, 0.9625, 0.5289], ["Na", "1a", 0.1113, 0.5504, 0.8976], ["Na", "1a", 0.1203, 0.9934, 0.7582], ["Na", "1a", 0.124, 0.4772, 0.4324], ["Na", "1a", 0.1764, 0.9208, 0.2933], ["Na", "1a", 0.472, 0.0388, 0.7917], ["Na", "1a", 0.5167, 0.4963, 0.934], ["Na", "1a", 0.5195, 0.9737, 0.256], ["Na", "1a", 0.5231, 0.4264, 0.3996], ["Na", "1a", 0.6191, 0.0129, 0.0351], ["Na", "1a", 0.6266, 0.5157, 0.694], ["Na", "1a", 0.6404, 0.9753, 0.5073], ["Na", "1a", 0.6527, 0.4481, 0.1559], ["Be", "1a", 0.0294, 0.8028, 0.8827], ["Be", "1a", 0.0321, 0.2748, 0.0568], ["Be", "1a", 0.0405, 0.2827, 0.5473], ["Be", "1a", 0.0571, 0.751, 0.3886], ["Be", "1a", 0.0942, 0.1981, 0.8851], ["Be", "1a", 0.1, 0.6957, 0.051], ["Be", "1a", 0.1042, 0.1602, 0.3929], ["Be", "1a", 0.1083, 0.6684, 0.5578], ["Be", "1a", 0.2859, 0.3081, 0.802], ["Be", "1a", 0.2971, 0.7875, 0.6321], ["Be", "1a", 0.3056, 0.2641, 0.3047], ["Be", "1a", 0.3092, 0.7814, 0.1414], ["Be", "1a", 0.3294, 0.1906, 0.6412], ["Be", "1a", 0.3289, 0.7095, 0.8042], ["Be", "1a", 0.3299, 0.1873, 0.1324], ["Be", "1a", 0.3536, 0.662, 0.2982], ["Be", "1a", 0.5298, 0.2902, 0.0581], ["Be", "1a", 0.5354, 0.7984, 0.8928], ["Be", "1a", 0.5425, 0.2648, 0.5514], ["Be", "1a", 0.5459, 0.7662, 0.3854], ["Be", "1a", 0.5873, 0.201, 0.8906], ["Be", "1a", 0.6022, 0.6788, 0.0479], ["Be", "1a", 0.6065, 0.6871, 0.557], ["Be", "1a", 0.6148, 0.1574, 0.3841], ["Be", "1a", 0.7879, 0.3041, 0.8077], ["Be", "1a", 0.8017, 0.7743, 0.1429], ["Be", "1a", 0.8032, 0.7953, 0.6339], ["Be", "1a", 0.8116, 0.2641, 0.302], ["Be", "1a", 0.8241, 0.706, 0.8007], ["Be", "1a", 0.8313, 0.1758, 0.1346], ["Be", "1a", 0.8325, 0.1986, 0.643], ["Be", "1a", 0.8495, 0.6652, 0.3087], ["B", "1a", 0.0581, 0.2491, 0.7201], ["B", "1a", 0.0668, 0.736, 0.7201], ["B", "1a", 0.0751, 0.2052, 0.2217], ["B", "1a", 0.0776, 0.719, 0.2201], ["B", "1a", 0.2983, 0.2576, 0.9704], ["B", "1a", 0.3018, 0.4925, 0.0885], ["B", "1a", 0.3069, 0.7564, 0.9718], ["B", "1a", 0.3118, 0.9954, 0.9335], ["B", "1a", 0.3141, 0.4692, 0.2566], ["B", "1a", 0.3169, 0.982, 0.1032], ["B", "1a", 0.3259, 0.9886, 0.6025], ["B", "1a", 0.3265, 0.2142, 0.4708], ["B", "1a", 0.3291, 0.7163, 0.4704], ["B", "1a", 0.3363, 0.9676, 0.4331], ["B", "1a", 0.3386, 0.4991, 0.7599], ["B", "1a", 0.3451, 0.4696, 0.5889], ["B", "1a", 0.56, 0.7553, 0.7199], ["B", "1a", 0.5625, 0.241, 0.722], ["B", "1a", 0.5708, 0.2164, 0.22], ["B", "1a", 0.585, 0.7037, 0.2192], ["B", "1a", 0.7959, 0.003, 0.8471], ["B", "1a", 0.8056, 0.2468, 0.9714], ["B", "1a", 0.8122, 0.749, 0.9709], ["B", "1a", 0.8126, 0.482, 0.5125], ["B", "1a", 0.8151, 0.2298, 0.4704], ["B", "1a", 0.8161, 0.9964, 0.678], ["B", "1a", 0.8167, 0.4661, 0.3471], ["B", "1a", 0.8209, 0.7303, 0.4698], ["B", "1a", 0.83, 0.973, 0.179], ["B", "1a", 0.8353, 0.499, 0.8435], ["B", "1a", 0.8389, 0.4804, 0.0116], ["B", "1a", 0.8614, 0.9582, 0.3486], ["O", "1a", 0, 0.7215, 0.1423], ["O", "1a", 0.0072, 0.1879, 0.2985], ["O", "1a", 0.0105, 0.701, 0.2976], ["O", "1a", 0.1843, 0.0297, 0.4107], ["O", "1a", 0.1979, 0.5389, 0.5634], ["O", "1a", 0.2043, 0.2634, 0.7195], ["O", "1a", 0.2068, 0.5687, 0.0318], ["O", "1a", 0.2081, 0.7584, 0.719], ["O", "1a", 0.2094, 0.0693, 0.8768], ["O", "1a", 0.2144, 0.2308, 0.2205], ["O", "1a", 0.2153, 0.273, 0.893], ["O", "1a", 0.2244, 0.2505, 0.0481], ["O", "1a", 0.2242, 0.735, 0.2226], ["O", "1a", 0.2254, 0.768, 0.8933], ["O", "1a", 0.2256, 0.7662, 0.0497], ["O", "1a", 0.2391, 0.735, 0.5465], ["O", "1a", 0.2398, 0.2351, 0.5467], ["O", "1a", 0.2416, 0.4859, 0.1728], ["O", "1a", 0.2447, 0.2201, 0.3927], ["O", "1a", 0.2468, 0.9201, 0.6258], ["O", "1a", 0.2545, 0.4376, 0.7924], ["O", "1a", 0.2555, 0.9848, 0.0178], ["O", "1a", 0.2571, 0.7049, 0.3931], ["O", "1a", 0.285, 0.3937, 0.311], ["O", "1a", 0.2996, 0.9064, 0.1613], ["O", "1a", 0.3532, 0.0625, 0.658], ["O", "1a", 0.3751, 0.5769, 0.8082], ["O", "1a", 0.3909, 0.0552, 0.1254], ["O", "1a", 0.3922, 0.9803, 0.5174], ["O", "1a", 0.4007, 0.4792, 0.6742], ["O", "1a", 0.4037, 0.5311, 0.2819], ["O", "1a", 0.4402, 0.8964, 0.3763], ["O", "1a", 0.4438, 0.3934, 0.5339], ["O", "1a", 0.452, 0.4222, 0.0659], ["O", "1a", 0.46, 0.2443, 0.972], ["O", "1a", 0.4625, 0.9301, 0.9092], ["O", "1a", 0.4704, 0.7326, 0.9692], ["O", "1a", 0.4804, 0.7574, 0.7976], ["O", "1a", 0.4844, 0.235, 0.7996], ["O", "1a", 0.4855, 0.713, 0.4713], ["O", "1a", 0.4882, 0.2256, 0.1429], ["O", "1a", 0.4914, 0.1917, 0.4707], ["O", "1a", 0.4961, 0.2211, 0.645], ["O", "1a", 0.4957, 0.7302, 0.6441], ["O", "1a", 0.5042, 0.1928, 0.2956], ["O", "1a", 0.5056, 0.7025, 0.1416], ["O", "1a", 0.51, 0.7018, 0.2974], ["O", "1a", 0.6881, 0.5491, 0.0326], ["O", "1a", 0.69, 0.071, 0.9044], ["O", "1a", 0.7025, 0.2645, 0.7218], ["O", "1a", 0.7059, 0.7716, 0.7191], ["O", "1a", 0.7174, 0.2304, 0.22], ["O", "1a", 0.7169, 0.267, 0.8955], ["O", "1a", 0.72, 0.0286, 0.382], ["O", "1a", 0.722, 0.5607, 0.5693], ["O", "1a", 0.7288, 0.2491, 0.05], ["O", "1a", 0.7309, 0.7604, 0.5451], ["O", "1a", 0.7321, 0.2351, 0.3921], ["O", "1a", 0.7324, 0.755, 0.8931], ["O", "1a", 0.7364, 0.2334, 0.5482], ["O", "1a", 0.7355, 0.7455, 0.0484], ["O", "1a", 0.7384, 0.7074, 0.2192], ["O", "1a", 0.7413, 0.0055, 0.7604], ["O", "1a", 0.7425, 0.7351, 0.3914], ["O", "1a", 0.745, 0.9058, 0.1601], ["O", "1a", 0.7489, 0.4701, 0.4306], ["O", "1a", 0.753, 0.4337, 0.8154], ["O", "1a", 0.7941, 0.3926, 0.2882], ["O", "1a", 0.806, 0.9188, 0.6212], ["O", "1a", 0.8453, 0.0487, 0.1197], ["O", "1a", 0.8631, 0.5754, 0.7892], ["O", "1a", 0.8957, 0.0671, 0.6572], ["O", "1a", 0.9011, 0.4884, 0.9285], ["O", "1a", 0.9014, 0.5335, 0.3259], ["O", "1a", 0.903, 0.9671, 0.2608], ["O", "1a", 0.9279, 0.4038, 0.0701], ["O", "1a", 0.9465, 0.9344, 0.8699], ["O", "1a", 0.9655, 0.4145, 0.534], ["O", "1a", 0.9684, 0.7486, 0.9699], ["O", "1a", 0.9691, 0.2234, 0.9701], ["O", "1a", 0.9747, 0.2181, 0.4702], ["O", "1a", 0.9746, 0.883, 0.3982], ["O", "1a", 0.9812, 0.247, 0.6426], ["O", "1a", 0.9853, 0.236, 0.7972], ["O", "1a", 0.9874, 0.6957, 0.471], ["O", "1a", 0.9923, 0.7348, 0.799], ["O", "1a", 0.9978, 0.714, 0.645], ["O", "1a", 0.9995, 0.2037, 0.1427]]}}, "measured": ["The calculation began from the structure of COD 4121298 (Journal of the American Chemical Society, 2013, doi:10.1021/ja410543w)."], "notes_on_the_results": {"notes": ["Relaxed Na₂Be₄(B₂O₅)(BO₃)₂: space group P1, 168 atoms in the primitive cell, 9.76 Å³ per atom, 2.44 g/cm³", "Neighbours: Na1 has 7 O (3 at 2.24 to 2.28 and 4 at 2.73 to 3.20 Å) and 2 Be at 3.03 and 3.12 Å [2 more O at 3.31 to 3.40 Å]. Na2 has 6 O (5 at 2.34 to 2.62 and 1 at 3.13 Å) and 1 Be at 2.94 Å [2 more O at 3.35 to 3.42 Å]. Na3 has 6 O (3 at 2.26 to 2.30 and 3 at 2.72 to 2.78 Å) [1 more O at 3.28 Å]. Na4 has 6 O at 2.35 to 2.87 Å [3 more O at 3.33 to 3.39 Å]. Na5 has 7 O (3 at 2.25 to 2.32 and 4 at 2.64 to 2.82 Å) [2 more O at 3.31 to 3.39 Å]. Na6 has 7 O at 2.32 to 3.00 Å [1 more O at 3.26 Å]. Na7 has 7 O (5 at 2.32 to 2.75 and 2 at 3.12 to 3.14 Å) and 1 Be at 3.10 Å [1 more O at 3.29 Å]. Na8 has 6 O at 2.28 to 2.61 Å [1 more O at 2.99 Å]. Na9 and Na12 have 6 O at 2.27 to 2.85 Å [more O from 3.22 Å]. Na10 has 7 O (3 at 2.34 to 2.42 and 4 at 2.74 to 2.98 Å) [2 more O at 3.33 to 3.40 Å]. Na11 has 6 O (3 at 2.31 to 2.40 and 3 at 2.74 to 2.99 Å) [1 more O at 3.21 Å]. Na13 has 7 O (4 at 2.29 to 2.52 and 3 at 2.90 to 3.00 Å) [3 more O at 3.33 to 3.42 Å]. Na14 has 7 O (3 at 2.24 to 2.26 and 4 at 2.70 to 3.12 Å) and 1 Be at 3.01 Å [1 more O at 3.28 Å]. Na15 has 5 O (1 at 2.21, 2 at 2.24 and 2 at 2.72 Å) [1 more O at 3.09 Å]. Na16 has 8 O at 2.35 to 3.15 Å and 1 Be at 3.00 Å [2 more O at 3.47 to 3.51 Å]. Be1 to Be32 have 4 O at 1.58 to 1.70 Å [BeO₄ tetrahedron, angles 104 to 118°]. B1 to B32 have 3 O at 1.35 to 1.40 Å. O1 to O3, O6, O11, O12, O14, O17, O23, O38, O40, O43, O47, O51, O59 to O62, O64, O81, O83 and O88 have 1 B at 1.36 to 1.38 Å and 2 Be at 1.63 to 1.68 Å. O4, O7, O25, O26, O31, O36, O54 and O67 have 1 B at 1.35 to 1.36 Å, 1 Be at 1.58 to 1.61 Å and 2 Na (1 at 2.24 to 2.29 and 1 at 2.74 to 3.05 Å). O5, O20, O28, O34, O48, O65, O70, O72, O74, O78 and O82 have 1 B at 1.36 to 1.37 Å, 1 Be at 1.58 to 1.61 Å and 2 Na at 2.26 to 2.59 Å. O8, O10, O16, O35, O37, O41, O42, O44, O45, O52, O53, O56, O57, O80 and O84 to O86 have 1 B at 1.37 to 1.38 Å, 2 Be at 1.63 to 1.70 Å and 1 Na at 2.70 to 3.00 Å. O9, O24, O27, O49, O68 and O71 have 1 B at 1.36 to 1.37 Å, 1 Be at 1.60 to 1.61 Å and 3 Na (1 at 2.29 to 2.36 and 2 at 2.64 to 2.93 Å). O13, O39, O58, O79 and O87 have 1 B at 1.37 to 1.38 Å, 2 Be at 1.64 to 1.69 Å and 1 Na at 2.51 to 2.64 Å. O15, O19, O46 and O50 have 1 B at 1.37 Å, 2 Be at 1.62 to 1.68 Å and 1 Na at 3.12 to 3.20 Å. O18, O22, O29, O30, O63, O66, O73 and O75 have 2 B at 1.39 to 1.40 Å (133 to 143° apart) and 1 Na at 2.21 to 2.35 Å. O21 has 1 B at 1.35 Å, 1 Be at 1.59 Å and 2 Na at 2.25 and 3.13 Å. O32, O55, O69, O76 and O77 have 1 B at 1.35 to 1.36 Å, 1 Be at 1.59 to 1.61 Å and 2 Na (1 at 2.24 to 2.31 and 1 at 2.60 to 2.64 Å). O33 has 1 B at 1.35 Å, 1 Be at 1.59 Å and 1 Na at 2.27 Å. The shortest Be–Be distance is 2.75 Å, Na–B 2.75 Å, Na–Be 2.93 Å and Na–Na 3.28 Å.", "DFT ends in this structure both from the starting structure and from a learned potential's guess. Those two relaxations were in r²SCAN, from whose result B3LYP went on.", "Formation energy: −2.794 eV per atom, from bcc Na (space group Im-3m), hcp Be (space group P6_3/mmc), α-rhombohedral B (space group R-3m) and O₂ molecules.", "Magnetism: no moments.", "r²SCAN had relaxed the crystal to 9.55 Å³ per atom.", "Band gap (B3LYP): 7.07 eV, direct, at Γ. On this structure r²SCAN's gap is 5.56 eV, and direct."]}, "run_times": {"this_calculation": ["The learned potential PET-MAD, first guess at the structure, which DFT may not use (168 atoms): 5.6 min on 4 vCPUs (AMD EPYC).", "r²SCAN single point, 5 runs (168 atoms): from 12 s (2 k-points) to 3.9 min (30 k-points) on 16 vCPUs, summing to 12 min.", "r²SCAN relaxation, 2 runs (168 atoms, 5 steps): 93 s (8 k-points) and 1.8 min (6 k-points) on 16 vCPUs (AMD EPYC).", "B3LYP relaxation (168 atoms, 2 k-points, 6 steps): 5.0 min on 32 vCPUs (AMD EPYC).", "r²SCAN single point with band energies, 2 runs (168 atoms, 8 k-points): 2.7 min (bands at 15 k-points) and 4.4 min (bands at 36 k-points) on 16 vCPUs (Intel Xeon).", "B3LYP single point with band energies (168 atoms, 4 k-points, bands at 1 k-point): 2.6 min on 32 vCPUs (AMD EPYC).", "Together these used 10 vCPU-hours."]}}